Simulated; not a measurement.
{"material": "ZrO2 with Sc on 6.25% of the cation sites and compensating vacancies on 1.56% of the O sites, as a (111) film at +2% biaxial strain", "series": ["Fluorite oxides with 2 Sc on cation sites and 1 anion vacancy, in a cell of 32 formula units, as a (111) film at +2% strain: the host changes", "ZrO2 with 2 X on cation sites and 1 anion vacancy, in a cell of 32 formula units, as a (111) film at +2% strain: the element X changes", "ZrO2 with 2 Sc on cation sites and 1 anion vacancy, in a cell of 32 formula units, as a (111) film: the strain changes", "ZrO2 with 2n Sc on cation sites and n anion vacancies, in a cell of 32 formula units, as a (111) film at +2% strain: the number n changes"], "method": "Plane-wave PAW DFT in our DFT code, with static nuclei, in a neutral periodic cell of 32 formula units, Zr30Sc2O63. Structures were searched with the learned potential PET-MAD, which also proposed the steps, and relaxed on r²SCAN+rVV10's forces at the k-point (¼, ¼, ¼). Values in r²SCAN, PBEsol and LDA are each relaxed again in that functional, on its own lattice, and HSE06's are single points on the r²SCAN+rVV10 structures. Energies, gaps and charges are taken on four k-points that include Γ, after a search for lower electronic states, which also tries spin in the main method, and in the others if the gap is narrow. A gap is between the last filled and the first empty level there, a defect's included. The smooth cutoff is centred at 570 eV, or 510 eV in HSE06. The film is a bulk cell with no surfaces, whose plane is held at this strain from the same composition's stress-free polar phase (positive is tensile). It can stretch and shear out of that plane. The polar phase's long axis is a, its polar and spacer layers alternate along b, and its polar axis is c. Space groups are those of the pure oxides. The starting state was tested for a plateau by relaxing its atoms further, towards 0.001 eV/Å, and then its cell if they moved, and any fall of over 0.5 meV per formula unit was kept. The reversed states and any minimum on a route weren't tested so. The cations are in one fixed quasi-random arrangement. Coordinations are Hoppe's effective ones, with their weighted bond lengths. The dopants' and vacancies' sites aren't searched again in the reversed state, so it can differ in energy. Uniform reversal is a climbing elastic band on which the rows of anions along c are held in step, as is the ions' net shift along a and b. The atoms are otherwise free. A barrier is its top over the starting state. That top wasn't tested for a second unstable direction, so a lower way may lie beside it. The polarisation is half the charge that a reversal moves along c, by Berry phases. Those phases, and the images' and the reversed state's energies, are at (¼, ¼, ¼). The steepest slope is the field along c at which the band's own path would run downhill throughout. Nothing is relaxed in a field, so it only estimates the intrinsic coercive field. Real films switch by nuclei and moving walls, at lower fields. The free path holds no atoms, and its barrier depends on the cell's size. It was searched with PET-MAD, on which its way between the saddles rests. The other methods have only the saddle that is highest in the main one.", "known_errors": ["The checks against measurements give mean differences, for r²SCAN+rVV10 unless another method is named. Our marks were set beforehand. A value's is in brackets, and changes between compositions or stresses have to be within 50% of their size, with 80% going the right way.", "The polarisation by the tetragonal route, against spontaneous ones inferred from Y-doped HfO2 films: 12% off on 3 values (mark 20%). This met our marks.", "That polarisation, against √3 times the remanent one of (111) HfO2 films with Ce, Y or Zr: 2.1 times as large on 5 values (mark 20%); the changes are 46% off; 2 of 2 go the right way. This missed our marks. A remanent value counts only the part of a film that is polar and switches.", "The steepest slope of a uniform reversal's energy against its polarisation, on the route where it's least, against the coercive fields along c of (111) HfO2 films with Ce, Y or Zr: 7.7 times as large on 5 values (mark 50%). This missed our marks. Films switch by nuclei and moving walls.", "Barriers have no measured values. Other dopants weren't checked, nor the effects of vacancies or strain.", "VASP's r²SCAN+rVV10 differs by 4% on 22 barriers (of 74 meV per formula unit on average).", "In undoped crystals, on 24 barriers (of 106 meV per formula unit on average), the differences from the RPA are 5% for r²SCAN+rVV10, 7% for r²SCAN, 5% for PBEsol, 9% for LDA and 12% for HSE06.", "The free path is searched twice, the second time harder, and the lower sound one is kept. ", "Our DFT code warns that the Berry phases' mesh is coarse, but 2×2×4 k-points changed 15 polarisations by 0.3% at most.", "Another quasi-random arrangement of the dopants changed 48 uniform barriers by 11% on average, and 37 meV per formula unit at most."], "starting_state": {"r²SCAN+rVV10": {"a_b_c_A": [5.303, 5.096, 5.13], "angles_deg": [91.5, 91.4, 91.4], "volume_per_cation_site_A3": 34.63, "by_element": {"Sc": {"coordination": 6.0, "bond_A": 2.142, "bader_charge_e": 2.12}, "Zr": {"coordination": 6.5, "bond_A": 2.15, "bader_charge_e": 2.69}, "O": {"bond_A": 2.15, "bader_charge_e": -1.35}}, "mean_anion_shifts_from_fluorite_A": {"tetragonal_along_a": 0.352, "polar_along_c": 0.242, "antipolar_along_c": 0.241}, "mean_stress_in_the_plane_GPa": 5.8}, "gap_eV": {"r²SCAN+rVV10": 3.86, "HSE06": 5.0}}, "uniform_reversal": {"by the tetragonal structure": {"motion": "The threefold oxygens go back through their fluorite sites, and the same layers end polar.", "barrier_meV_per_formula_unit": {"r²SCAN+rVV10": 24.5, "r²SCAN": 24.1, "PBEsol": 25.0, "HSE06": 25.5}, "polarisation_uC_per_cm2": {"r²SCAN+rVV10": 43.7, "r²SCAN": 41.4, "PBEsol": 44.7, "LDA": 46.9}, "steepest_slope_as_a_field_there_and_back_MV_per_cm": {"r²SCAN+rVV10": [5.6, 5.8], "r²SCAN": [5.2, 5.6], "PBEsol": [5.6, 6.0], "LDA": [5.9, 5.8]}, "reversed_state's_energy_meV_per_formula_unit": {"r²SCAN+rVV10": 7.5, "r²SCAN": 8.0, "PBEsol": 7.3, "LDA": 7.3}, "r²SCAN+rVV10": {"tetragonal_minimum": "yes", "polarisation_normal_to_the_film_uC_per_cm2": 24.8, "anions'_mean_travel_against_the_cations_A": 0.489, "effective_charge_of_an_anion_over_that_travel_e": -1.96, "images": {"charge_switched_uC_per_cm2": [0.0, 6.4, 13.3, 21.3, 30.1, 37.5, 41.2, 47.5, 57.2, 66.2, 74.2, 81.1, 87.5], "energy_meV_per_formula_unit": [0.0, 4.2, 12.2, 16.0, 12.8, 8.0, 5.3, 9.8, 19.7, 24.4, 20.3, 11.9, 7.5], "largest_force_left_eV_per_A": 0.04}}, "top": {"r²SCAN+rVV10": {"a_b_c_A": [5.272, 5.123, 5.109], "angles_deg": [91.4, 92.0, 91.5], "volume_per_cation_site_A3": 34.45, "by_element": {"Sc": {"coordination": 6.1, "bond_A": 2.145, "bader_charge_e": 2.13}, "Zr": {"coordination": 6.2, "bond_A": 2.139, "bader_charge_e": 2.69}, "O": {"coordination": 3.2, "bond_A": 2.141, "bader_charge_e": -1.35}}, "mean_anion_shifts_from_fluorite_A": {"tetragonal_along_a": 0.313, "polar_along_c": -0.123, "antipolar_along_c": -0.111}, "mean_stress_in_the_plane_GPa": 4.4}, "gap_eV": {"r²SCAN+rVV10": 4.18, "HSE06": 5.3}}}, "with the layers changing roles": {"motion": "The spacer layers turn polar as the polar ones turn into spacers. Halfway is the Pbcn structure, or the tetragonal one where the antipolar shift vanishes.", "barrier_meV_per_formula_unit": {"r²SCAN+rVV10": 18.0, "r²SCAN": 16.9, "PBEsol": 18.0, "LDA": 17.2, "HSE06": 16.9}, "polarisation_uC_per_cm2": {"r²SCAN+rVV10": 42.6, "r²SCAN": 40.1, "PBEsol": 43.4, "LDA": 45.6}, "steepest_slope_as_a_field_there_and_back_MV_per_cm": {"r²SCAN+rVV10": [5.2, 4.6], "r²SCAN": [5.4, 4.6], "PBEsol": [5.2, 4.4], "LDA": [5.2, 4.3]}, "reversed_state's_energy_meV_per_formula_unit": {"r²SCAN+rVV10": 5.5, "r²SCAN": 4.5, "PBEsol": 5.9, "LDA": 7.5}, "antipolar_shift_near_halfway_A": {"r²SCAN+rVV10": 0.02, "r²SCAN": 0.02, "PBEsol": 0.02, "LDA": 0.01}, "r²SCAN+rVV10": {"polarisation_normal_to_the_film_uC_per_cm2": 24.2, "anions'_mean_travel_against_the_cations_A": 0.477, "effective_charge_of_an_anion_over_that_travel_e": -1.96, "images": {"charge_switched_uC_per_cm2": [0.0, 4.1, 8.2, 12.5, 16.8, 21.7, 27.0, 32.3, 38.1, 44.4, 49.4, 54.2, 59.1, 64.1, 68.7, 73.1, 77.3, 81.2, 85.2], "energy_meV_per_formula_unit": [0.0, 1.8, 5.9, 10.7, 14.8, 16.9, 16.8, 14.4, 11.4, 9.6, 10.9, 13.7, 16.4, 18.0, 17.5, 14.8, 10.8, 7.1, 5.5], "largest_force_left_eV_per_A": 0.07}}, "top": {"r²SCAN+rVV10": {"a_b_c_A": [5.265, 5.126, 5.101], "angles_deg": [91.5, 92.2, 91.5], "volume_per_cation_site_A3": 34.36, "by_element": {"Sc": {"coordination": 5.8, "bond_A": 2.125, "bader_charge_e": 2.12}, "Zr": {"coordination": 6.2, "bond_A": 2.138, "bader_charge_e": 2.69}, "O": {"coordination": 3.2, "bond_A": 2.139, "bader_charge_e": -1.35}}, "mean_anion_shifts_from_fluorite_A": {"tetragonal_along_a": 0.311, "polar_along_c": -0.111, "antipolar_along_c": 0.112}, "mean_stress_in_the_plane_GPa": 3.2}, "gap_eV": {"r²SCAN+rVV10": 4.18, "HSE06": 5.32}}}, "across the cation planes": {"motion": "The threefold oxygens go on through a plane of cations, by the Pbcm structure. That moves charge the opposite way to the other two routes.", "barrier_meV_per_formula_unit": {"r²SCAN+rVV10": 147.2, "r²SCAN": 156.5, "PBEsol": 147.0, "LDA": 149.5, "HSE06": 174.5}, "polarisation_uC_per_cm2": {"r²SCAN+rVV10": 70.3, "r²SCAN": 72.0, "PBEsol": 70.0, "LDA": 69.8}, "steepest_slope_as_a_field_there_and_back_MV_per_cm": {"r²SCAN+rVV10": [15.3, 15.5], "r²SCAN": [15.9], "PBEsol": [15.7, 16.0], "LDA": [16.9, 17.2]}, "reversed_state's_energy_meV_per_formula_unit": {"r²SCAN+rVV10": -3.1, "r²SCAN": -3.1, "PBEsol": -3.4, "LDA": -3.4}, "r²SCAN+rVV10": {"polarisation_normal_to_the_film_uC_per_cm2": 39.9, "anions'_mean_travel_against_the_cations_A": 0.768, "effective_charge_of_an_anion_over_that_travel_e": -2.01, "images": {"charge_switched_uC_per_cm2": [0.0, 8.8, 19.7, 33.2, 49.9, 69.5, 89.1, 106.2, 120.4, 131.9, 140.6], "energy_meV_per_formula_unit": [0.0, 7.8, 33.8, 77.7, 125.4, 146.9, 127.5, 83.2, 36.0, 5.5, -3.1], "largest_force_left_eV_per_A": 0.08}}, "top": {"r²SCAN+rVV10": {"a_b_c_A": [5.336, 5.045, 5.082], "angles_deg": [92.6, 91.6, 91.6], "volume_per_cation_site_A3": 34.15, "by_element": {"Sc": {"coordination": 5.4, "bond_A": 2.097, "bader_charge_e": 2.1}, "Zr": {"coordination": 6.0, "bond_A": 2.136, "bader_charge_e": 2.67}, "O": {"coordination": 3.1, "bond_A": 2.121, "bader_charge_e": -1.34}}, "mean_anion_shifts_from_fluorite_A": {"tetragonal_along_a": 0.341, "polar_along_c": 0.615, "antipolar_along_c": 0.616}, "mean_stress_in_the_plane_GPa": 7.0}, "gap_eV": {"r²SCAN+rVV10": 3.72, "HSE06": 4.8}}}}, "easiest_uniform_route": {"r²SCAN+rVV10": "with the layers changing roles", "r²SCAN": "with the layers changing roles", "PBEsol": "with the layers changing roles", "LDA": "with the layers changing roles", "HSE06": "with the layers changing roles"}, "lowest_free_path_found": {"search": "PET-MAD relaxed 14 paths, towards 3 reversed states. The one that was kept, by its r²SCAN+rVV10 top, began as the route with the layers changing roles, taken as a moving front. It has 2 high summits in PET-MAD, of which r²SCAN+rVV10 refined 1.", "barrier_meV_per_formula_unit": {"r²SCAN+rVV10": 13.4, "r²SCAN": 11.9, "PBEsol": 12.0, "LDA": 11.4, "HSE06": 11.4}, "r²SCAN+rVV10": {"barrier_eV_per_cell": 0.43, "barrier_over_the_lowest_uniform_one": 0.74, "rows_of_oxygen_at_the_top": {"under a fifth of the way": 8, "on their way": 8, "over four fifths of the way": 0}}, "top": {"r²SCAN+rVV10": {"a_b_c_A": [5.263, 5.102, 5.127], "angles_deg": [91.4, 91.9, 91.8], "volume_per_cation_site_A3": 34.36, "by_element": {"Sc": {"coordination": 5.9, "bond_A": 2.133, "bader_charge_e": 2.12}, "Zr": {"coordination": 6.3, "bond_A": 2.139, "bader_charge_e": 2.69}, "O": {"coordination": 3.2, "bond_A": 2.14, "bader_charge_e": -1.35}}, "mean_anion_shifts_from_fluorite_A": {"tetragonal_along_a": 0.316, "polar_along_c": 0.132, "antipolar_along_c": 0.119}, "mean_stress_in_the_plane_GPa": 2.9}, "gap_eV": {"r²SCAN+rVV10": 4.14, "HSE06": 5.27}}}, "changes": {"from": "ZrO2 with Sc on 6.25% of the cation sites and compensating vacancies on 1.56% of the O sites, as a (111) film at 0% biaxial strain", "the barrier to uniform reversal by the tetragonal structure, in meV per formula unit": {"r²SCAN+rVV10": -5.8, "r²SCAN": -6.4, "PBEsol": -5.2, "HSE06": -5.4, "methods_agree_on_the_sign": "yes"}, "the barrier to uniform reversal with the layers changing roles, in meV per formula unit": {"r²SCAN+rVV10": -17.8, "r²SCAN": -18.2, "PBEsol": -17.5, "HSE06": -17.6, "methods_agree_on_the_sign": "yes"}, "the barrier to uniform reversal across the cation planes, in meV per formula unit": {"r²SCAN+rVV10": 12.1, "r²SCAN": 11.7, "PBEsol": 9.8, "LDA": 11.8, "HSE06": 10.7, "methods_agree_on_the_sign": "yes"}, "the barrier on the lowest free path found, in meV per formula unit": {"r²SCAN+rVV10": -14.8, "r²SCAN": -16.9, "PBEsol": -16.1, "LDA": -12.1, "HSE06": -17.7, "methods_agree_on_the_sign": "yes", "note": "The two paths lead to different reversed states, by different routes, which the methods can rank differently. The two paths differ in kind, as only one has its rows in step at its top."}, "the polarisation that reverses by the tetragonal structure, in μC/cm²": {"r²SCAN+rVV10": -5.9, "r²SCAN": -6.4, "PBEsol": -5.6, "LDA": -5.0, "methods_agree_on_the_sign": "yes"}, "the polarisation that reverses across the cation planes, in μC/cm²": {"r²SCAN+rVV10": 4.0, "r²SCAN": 4.4, "PBEsol": 3.8, "LDA": 3.4, "methods_agree_on_the_sign": "yes"}}, "r²SCAN+rVV10_structure_at_the_top_with_the_layers_changing_roles": {"cell_A": [[10.527, -0.075, -0.191], [-0.203, 10.247, -0.191], [-0.203, -0.075, 10.2]], "fractional_positions": {"Sc": "0.0111 0.9946 0.0307; 0.2291 0.5012 0.2869", "Zr": "0.0099 0.9989 0.5254; 0.9938 0.2516 0.2734; 0.9907 0.2583 0.7774; 0.0157 0.4985 0.0267; 0.0093 0.4953 0.5240; 0.9922 0.7551 0.2755; 0.9915 0.7576 0.7791; 0.2398 0.9890 0.2768; 0.2410 0.9853 0.7719; 0.2358 0.2293 0.0045; 0.2554 0.2456 0.5163; 0.2412 0.4933 0.7735; 0.2542 0.7488 0.0243; 0.2591 0.7445 0.5174; 0.5036 0.0094 0.0259; 0.5108 0.0002 0.5278; 0.5026 0.2477 0.2791; 0.4903 0.2609 0.7808; 0.5140 0.5161 0.0125; 0.5075 0.4988 0.5183; 0.4943 0.7566 0.2773; 0.4904 0.7616 0.7763; 0.7438 0.9919 0.2715; 0.7455 0.9892 0.7738; 0.7576 0.2449 0.0151; 0.7582 0.2447 0.5187; 0.7394 0.4928 0.2696; 0.7448 0.4925 0.7689; 0.7604 0.7521 0.0146; 0.7587 0.7456 0.5178", "O": "0.1605 0.1045 0.1330; 0.0927 0.1135 0.3806; 0.1705 0.1077 0.6269; 0.0950 0.1199 0.8858; 0.1136 0.3606 0.1450; 0.1421 0.3666 0.4026; 0.0986 0.3668 0.6487; 0.1410 0.3693 0.8949; 0.1700 0.6046 0.1254; 0.0910 0.6137 0.3796; 0.1702 0.6071 0.6258; 0.0909 0.6125 0.8777; 0.1030 0.8586 0.1489; 0.1453 0.8676 0.4011; 0.0990 0.8673 0.6488; 0.1446 0.8661 0.8977; 0.4042 0.1632 0.1191; 0.3456 0.1343 0.3774; 0.4210 0.1409 0.6267; 0.3417 0.1330 0.8715; 0.3931 0.3831 0.3759; 0.3500 0.3806 0.6479; 0.3870 0.3797 0.9159; 0.4146 0.6389 0.1246; 0.3430 0.6396 0.3760; 0.4197 0.6387 0.6241; 0.3449 0.6368 0.8770; 0.3507 0.8879 0.1472; 0.3962 0.8817 0.3990; 0.3522 0.8789 0.6492; 0.3929 0.8845 0.8995; 0.6548 0.1256 0.1373; 0.5956 0.1110 0.3832; 0.6716 0.1054 0.6262; 0.5911 0.1213 0.8830; 0.5761 0.3855 0.1511; 0.6477 0.3657 0.3956; 0.5970 0.3654 0.6449; 0.6434 0.3750 0.8970; 0.6680 0.6189 0.1257; 0.5904 0.6129 0.3762; 0.6696 0.6032 0.6193; 0.5970 0.6220 0.8716; 0.5948 0.8801 0.1501; 0.6481 0.8667 0.3973; 0.6012 0.8657 0.6490; 0.6423 0.8756 0.9020; 0.9074 0.1361 0.1248; 0.8440 0.1352 0.3776; 0.9187 0.1380 0.6260; 0.8385 0.1429 0.8701; 0.8473 0.3800 0.1458; 0.8949 0.3803 0.3941; 0.8515 0.3787 0.6466; 0.8934 0.3853 0.8972; 0.9177 0.6369 0.1223; 0.8398 0.6361 0.3731; 0.9180 0.6377 0.6245; 0.8409 0.6411 0.8715; 0.8498 0.8770 0.1510; 0.8955 0.8811 0.3979; 0.8515 0.8789 0.6479; 0.8924 0.8852 0.8978"}}, "run_times": ["tighter r²SCAN+rVV10 relaxations of the phases in our DFT code, 6 runs (95 atoms): 73 to 227 s each on 8 vCPUs (Intel Xeon).", "one route's r²SCAN+rVV10 relaxations and elastic bands in our DFT code, with starts and steps from PET-MAD, 3 runs (95 atoms): 935 to 1,837 s each on 8 vCPUs (AMD EPYC, Intel Xeon).", "a search for paths with PET-MAD, and its r²SCAN+rVV10 saddles in our DFT code, 2 runs (95 atoms): 857 to 1,355 s each on 16 vCPUs (AMD EPYC, Intel Xeon).", "r²SCAN+rVV10 single points in our DFT code, with a search for lower electronic states and Bader charges (95 atoms): 2,120 s on 8 vCPUs (Intel Xeon).", "the phases, bands and saddle relaxed again in r²SCAN, in our DFT code, with steps from PET-MAD (95 atoms): 5,313 s on 8 vCPUs (Intel Xeon).", "tighter r²SCAN relaxations of the phases in our DFT code (95 atoms): 222 s on 8 vCPUs (AMD EPYC).", "r²SCAN single points in our DFT code, with a search for lower electronic states (95 atoms): 1,071 s on 8 vCPUs (Intel Xeon).", "the phases, bands and saddle relaxed again in PBEsol, in our DFT code, with steps from PET-MAD (95 atoms): 1,463 s on 8 vCPUs (AMD EPYC).", "tighter PBEsol relaxations of the phases in our DFT code (95 atoms): 724 s on 8 vCPUs (Intel Xeon).", "PBEsol single points in our DFT code, with a search for lower electronic states (95 atoms): 233 s on 8 vCPUs (Intel Xeon).", "the phases, bands and saddle relaxed again in LDA, in our DFT code, with steps from PET-MAD (95 atoms): 1,618 s on 8 vCPUs (AMD EPYC).", "tighter LDA relaxations of the phases in our DFT code (95 atoms): 258 s on 8 vCPUs (Intel Xeon).", "LDA single points in our DFT code, with a search for lower electronic states (95 atoms): 253 s on 8 vCPUs (Intel Xeon).", "HSE06 single points in our DFT code, with a search for lower electronic states (95 atoms): 1,789 s on 16 vCPUs (AMD EPYC).", "r²SCAN+rVV10 single points in our DFT code, with a search for lower electronic states and Berry phases (95 atoms): 3,145 s on 8 vCPUs (Intel Xeon).", "r²SCAN single points in our DFT code, with a search for lower electronic states and Berry phases (95 atoms): 1,474 s on 8 vCPUs (AMD EPYC).", "PBEsol single points in our DFT code, with a search for lower electronic states and Berry phases (95 atoms): 1,433 s on 8 vCPUs (Intel Xeon).", "LDA single points in our DFT code, with a search for lower electronic states and Berry phases (95 atoms): 850 s on 8 vCPUs (AMD EPYC)."]}